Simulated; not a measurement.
{"formula": "C10H15NO3", "space_group": "P2_1", "property": "band gap", "method": {"name": "HSE06, without phonons or spin–orbit coupling, but for the values that name the coupling", "program": "dft", "known_error": "In our tests on crystals of molecules or rare-gas atoms, HSE06's gap was 2 to 4.6 eV narrower than our G₀W₀'s and 3.8 narrower than one measured band gap, though 0.3 above one edge of absorption."}, "notes": ["Coordinates of k are in the reciprocal axes of the conventional cell."], "structure": {"cell": {"a": 5.176, "b": 10.088, "c": 8.447, "beta": 96.32}, "sites": [["C", "2a", 0.0077, 0.0004, 0.0621], ["C", "2a", 0.0536, 0.1686, 0.2796], ["C", "2a", 0.0613, 0.9187, 0.3406], ["C", "2a", 0.0814, -0.0032, 0.8908], ["C", "2a", 0.1218, 0.0595, 0.4028], ["C", "2a", 0.1364, 0.8931, 0.1728], ["C", "2a", 0.2922, 0.1784, 0.0401], ["C", "2a", 0.3013, 0.0984, 0.8892], ["C", "2a", 0.4087, 0.0468, 0.4682], ["C", "2a", 0.4268, 0.9034, 0.5275], ["H", "2a", 0.0058, 0.0775, 0.5017], ["H", "2a", 0.0858, 0.5253, 0.1927], ["H", "2a", 0.0611, 0.7956, 0.1331], ["H", "2a", 0.1461, 0.3959, 0.6631], ["H", "2a", 0.1539, 0.6916, 0.7265], ["H", "2a", 0.1411, 0.8979, 0.8587], ["H", "2a", 0.1614, 0.2593, 0.3107], ["H", "2a", 0.2024, 0.4971, 0.9328], ["H", "2a", 0.2809, 0.1647, 0.7864], ["H", "2a", 0.4005, 0.3532, 0.5068], ["H", "2a", 0.4281, 0.8953, 0.6567], ["H", "2a", 0.4545, 0.8484, 0.0772], ["H", "2a", 0.4678, 0.1184, 0.5621], ["H", "2a", 0.4925, 0.0519, 0.8925], ["H", "2a", 0.4696, 0.5618, 0.6278], ["O", "2a", 0.1988, 0.8345, 0.4556], ["O", "2a", 0.4096, 0.8954, 0.173], ["O", "2a", 0.4279, 0.2768, 0.0801], ["N", "2a", 0.1085, 0.1277, 0.1224]], "relaxed_in": "r²SCAN+rVV10", "starting_structure": "a measured one from the Crystallography Open Database"}, "values": {"band_gap_eV": 6.08, "gap_type": "indirect", "valence_top_at": "Γ", "conduction_bottom_at": "zone-boundary point k = (0, 0, 0.5)", "least_direct_gap_eV": 6.16, "least_direct_gap_at": "zone-boundary point k = (0, 0, 0.5)", "band_gap_with_spin_orbit_eV": 6.08}, "ground_state": {"method": "r²SCAN+rVV10", "program": "dft", "energy_above_hull_meV_per_atom": 149, "band_gap_eV": 4.87, "magnetic_order": "none"}, "notes_on_the_results": {"notes": ["Spin–orbit coupling doesn't change the gap in r²SCAN on this structure, and so is taken not to change HSE06's.", "The remaining notes are on the crystal's structure and ground state.", "Its volume ends 6% smaller than in the measured structure from which it began. The calculation leaves out thermal and zero-point expansion."]}, "run_times": {"this_property": ["HSE06 single point with band energies (58 atoms, 12 k-points, bands at 7 k-points): 32 s on 16 vCPUs (Intel Xeon).", "r²SCAN single point, 2 runs (58 atoms): 8 s (24 k-points) and 57 s (84 k-points) on 16 vCPUs (Intel Xeon).", "r²SCAN single point with band energies, 3 runs (58 atoms, 24 k-points): from 8 s (bands at 9 k-points) to 30 s (bands at 69 k-points) on 16 vCPUs, summing to 54 s.", "r²SCAN+SOC single point with band energies (58 atoms, 24 k-points, with a search for the band edges over many further k-points): 70 s on 16 vCPUs (AMD EPYC).", "Together these used 59 vCPU-minutes.", "Of these, the runs added for a study of the band edges with spin–orbit coupling (methods run: r²SCAN, r²SCAN+SOC) used 50 vCPU-minutes.", "A calculation may also rest on runs that weren't added for it."]}}